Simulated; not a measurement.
{"formula": "Bi2Se3", "space_group": "R-3m", "property": "relaxed structure and ground state", "method": {"name": "r²SCAN", "program": "dft", "spin_orbit_shift_from": {"band gap": "r²SCAN+SOC", "formation energy": "r²SCAN+SOC"}, "in_general": "The crystal is relaxed with density functional theory in a plane-wave PAW code, using r²SCAN, a meta-GGA functional, with spin. DFT starts from a learned potential's guess (PET-MAD or PET-OMat) where that lies near the starting structure, and from the starting structure too where the guess goes far. A few collinear magnetic orders are tried wherever a moment survives, and the relaxation keeps the starting symmetry unless such an order lowers it. All this is at 0 K, for perfectly ordered crystals, without zero-point energy, spin–orbit coupling, a Hubbard U or long-range dispersion forces."}, "structure": {"cell": {"a": 4.164, "c": 30.283}, "sites": [["Bi", "6c", 0, 0, 0.3975], ["Se", "3a", 0, 0, 0], ["Se", "6c", 0, 0, 0.2181]], "relaxed_in": "r²SCAN", "starting_structure": "a measured one from the Crystallography Open Database", "before_relaxation": {"space_group": "R-3m", "cell": {"a": 4.143, "c": 28.636}, "sites": [["Bi", "6c", 0, 0, 0.4008], ["Se", "3a", 0, 0, 0], ["Se", "6c", 0, 0, 0.2117]]}}, "values": {"volume_Å3_per_atom": 30.32, "density_g_per_cm3": 7.17, "formation_energy_eV_per_atom": -0.431, "cohesive_energy_eV_per_atom": 2.86, "band_gap_eV": 0.84, "least_direct_gap_eV": 0.84, "formation_energy_with_spin_orbit_eV_per_atom": -0.323, "band_gap_with_spin_orbit_eV": 0.22, "magnetic_order": "none"}, "measured": ["Measured at an unlisted temperature: a = 4.143 Å and c = 28.636 Å (Nakajima, Journal of Physics and Chemistry of Solids, 1963; COD 9011965). The relaxed volume is 6.8% larger. In the measured cell, the relaxed fractional coordinates put every atom within 0.19 Å of its measured place."], "notes_on_the_results": {"notes": ["Relaxed Bi₂Se₃: space group R-3m, 5 atoms in the primitive cell, 30.32 Å³ per atom, 7.17 g/cm³", "Neighbours: Bi has 6 Se (3 at 2.86 and 3 at 3.09 Å) [BiSe₆ octahedron, angles 85 to 94°]. Se1 has 6 Bi at 3.09 Å. Se2 has 3 Bi at 2.86 Å.", "The strongest bonds, judged by their lengths, form layers, and the shortest contact between those is Se–Se at 3.93 Å.", "Formation energy: −0.431 eV per atom, from rhombohedral Bi (space group R-3m) and trigonal Se (space group P3_121).", "Magnetism: no moments survive from a start with parallel spins.", "Band gap (r²SCAN): 0.84 eV, direct, at Γ.", "Band gap in r²SCAN, with spin–orbit coupling: 0.22 eV, against 0.84 eV without it. With it the gap is direct, or nearly so. The gaps alone don't show whether the coupling has inverted the bands.", "In r²SCAN the coupling raises the formation energy by 0.108 eV per atom, to −0.323."]}, "run_times": {"this_calculation": ["r²SCAN single point, 2 runs (5 atoms, 100 k-points): 8 s and 11 s (spin-polarised) on 4 vCPUs (Intel Xeon).", "r²SCAN relaxation, 2 runs (5 atoms): 31 s (121 k-points, 9 steps) and 50 s (338 k-points, 7 steps) on 4 vCPUs (Intel Xeon).", "r²SCAN single point with band energies, 2 runs (5 atoms, 169 k-points): 9 s (bands at 3 k-points) and 23 s (bands at 88 k-points) on 4 vCPUs (Intel Xeon).", "r²SCAN+SOC single point with band energies (5 atoms, 100 k-points, bands at 8 k-points): 47 s on 4 vCPUs (Intel Xeon).", "r²SCAN+SOC single point with band energies (5 atoms, 100 k-points, with a search for the band edges over many further k-points): 58 s on 16 vCPUs (Intel Xeon).", "Together these used 27 vCPU-minutes."]}}